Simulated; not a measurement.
{"material": "BaAu2", "space_group": "P6/mmm (191)", "method": "Plane-wave PAW DFT in our DFT code, on a perfect, fully ordered crystal, which may really be disordered, or stable only at another pressure or temperature. The main method, r²SCAN, relaxed it at 0 K within its space group, and searched its primitive cell for a lower electronic or magnetic state. Its Fermi surface is in r²SCAN, PBEsol, LAK (the meta-GGA of Lebeda, Aschebrock and Kümmel), HSE06 and r²SCAN with spin–orbit coupling, all from that structure and any moments, with no further search. Spin–orbit coupling is left out unless it's named. The interpolated bands were cut into sheets at a row of energies, for a thermal mean at 295 K, and Chambers's formula was summed over the electrons' semiclassical orbits on them, without magnetic breakdown. Except in any section on phonons, the scattering isn't calculated. Every state is assumed to have either the same mean free path λ or the same relaxation time, whose size then cancels from the weak-field Hall coefficient.", "definitions": "The Hall tensor R is that of E = (R B) × J, and is negative for electrons. Its mean is a third of its trace. The Hall density is 1/|eR|, from that mean, and counts the carriers only for a single round pocket. ρλ is the resistivity times an equal path, and its mean is that of the mean conductivity. The Hall mobility is the size of the mean R over the mean resistivity, so in an anisotropic metal it mixes directions. It's left out where the anisotropy is extreme, or puts it above the mobility for every choice of axes. The ballistic conductance is per area of the named plane. x lies along a, y in the plane of a and b, and z at right angles to both.", "tests": "Our tests, as shares of a Hall tensor's largest component (or of 0.5e-10 m³/C, if that is more), for assumed scattering: in the main method, finer meshes and sheets moved about 4,000 metals' tensors at 0 K by a median 0.3%, about one in 100 by over 10%, and the worst by 56%. Our own sum over the triangles stands in for the orbits where the usual sheets failed, where ρλ differs over tenfold between directions, or where the tensors at 0 and 295 K lie very far apart. In PBEsol, VASP with BoltzTraP2 repeated 131 cells of up to 8 atoms within a median 2.5% for equal paths and 5% for equal times, though a tenth were over about 20% off, and the worst 73%. The finer settings moved the mean transverse magnetoresistance at 100 T nm by a median 0.3% of itself and up to 20%, where it's over 0.001%. HSE06's k-mesh is twice as coarse as the others', and neither it nor the phonons' meshes were tested.", "lab_check": "Our Hall coefficients missed their lab check, which was fixed beforehand for equal paths. In 15 nonmagnetic compounds at room temperature, two of them silicides and none an aluminide, the main method's differed from the measured ones by a median 59%, with one sign wrong, and 5 of 14 elements' signs were wrong too. For equal times the compounds' differed by 57%, with no sign wrong. With the phonons' own scattering they differed by 39%, with no sign wrong, in the 14 that gave a value. Most of the measurements are of films or were read off figures, and three doubtful ones were left out. Other studies of three of our worst misses, which we looked for only afterwards, differ from those used by up to tenfold and lie nearer to ours, so these figures may overstate our errors up to twofold.", "series": ["The Au–Ba system: Hall coefficients", "Crystals in P6/mmm with 2 Au and 1 X in the primitive cell: Hall coefficients", "Crystals in P6/mmm with 1 Ba and 2 X in the primitive cell: Hall coefficients"], "with_the_phonons'_scattering": {"method": "The linearised Boltzmann equation was solved at 295 K, at each functional's own 0 K lattice and without spin–orbit coupling, with harmonic phonons and their couplings from density-functional perturbation theory. It leaves out thermal expansion, anharmonicity, defects and all other scattering. The mean free path is ρλ over the resistivity, averaged over three axes.", "by_method": {"r²SCAN": {"Hall_coefficient_1e-10_m3_C": {"field along a": -8.11, "field along c": -7.38, "mean": -7.87}, "resistivity_uohm_cm": {"along a": 15.3, "along c": 31.4, "mean": 18.5}, "mean_free_path_nm": 13.0, "Hall_mobility_cm2_V_s": 43.0, "cell_lengths_A": [4.841, 4.841, 4.194]}, "PBEsol": {"Hall_coefficient_1e-10_m3_C": {"field along a": -7.08, "field along c": -6.71, "mean": -6.96}, "resistivity_uohm_cm": {"along a": 15.4, "along c": 30.4, "mean": 18.4}, "mean_free_path_nm": 12.2, "Hall_mobility_cm2_V_s": 38.0, "cell_lengths_A": [4.783, 4.783, 4.11]}, "RPBE": {"Hall_coefficient_1e-10_m3_C": {"field along a": -8.86, "field along c": -8.72, "mean": -8.81}, "resistivity_uohm_cm": {"along a": 18.4, "along c": 38.3, "mean": 22.2}, "mean_free_path_nm": 11.1, "Hall_mobility_cm2_V_s": 40.0, "cell_lengths_A": [4.948, 4.948, 4.323]}}, "the_resistivity's_lab_check": "This method missed its lab check. At room temperature the main method differed from the measured phonon-limited resistivities of 10 compounds by a factor of 1.6 on average (7 too low). Studies of one compound can differ by 70%. It differed from 16 less certain values, most of which include defects' resistance, by a factor of 1.9 on average (15 too low)."}, "Hall_coefficient_at_295_K_for_assumed_scattering_1e-10_m3_C": {"r²SCAN": {"equal_mean_free_paths": {"field along a": -8.9, "field along c": -4.61, "mean": -7.47}, "equal_relaxation_times": {"field along a": -5.06, "field along c": -1.6, "mean": -3.91}}, "PBEsol": {"equal_mean_free_paths": {"field along a": -8.46, "field along c": -4.96, "mean": -7.29}, "equal_relaxation_times": {"field along a": -4.96, "field along c": -2.78, "mean": -4.23}}, "LAK": {"equal_mean_free_paths": {"field along a": -9.47, "field along c": -4.55, "mean": -7.83}, "equal_relaxation_times": {"field along a": -5.3, "field along c": -0.835, "mean": -3.81}}, "HSE06": {"equal_mean_free_paths": {"field along a": -8.47, "field along c": -4.52, "mean": -7.16}, "equal_relaxation_times": {"field along a": -4.88, "field along c": -1.74, "mean": -3.84}}, "r²SCAN with spin–orbit coupling": {"equal_mean_free_paths": {"field along a": -10.1, "field along c": -5.31, "mean": -8.52}, "equal_relaxation_times": {"field along a": -5.21, "field along c": -1.64, "mean": -4.02}}}, "its_mean_for_equal_paths": {"sign": "All 5 methods with a value have it negative, though they share that assumption.", "range_across_methods_1e-10_m3_C": 1.36, "as_percent_of_their_mean_size": 18.0}, "from_that_mean": {"r²SCAN": {"sign": "as of electrons", "Hall_density_1e22_per_cm3": 0.836, "Hall_density_per_atom": 0.237, "Hall_mobility_for_each_nm_of_path_cm2_V_s": 3.06}, "PBEsol": {"sign": "as of electrons", "Hall_density_1e22_per_cm3": 0.856, "Hall_density_per_atom": 0.243, "Hall_mobility_for_each_nm_of_path_cm2_V_s": 3.1}, "LAK": {"sign": "as of electrons", "Hall_density_1e22_per_cm3": 0.797, "Hall_density_per_atom": 0.226, "Hall_mobility_for_each_nm_of_path_cm2_V_s": 3.04}, "HSE06": {"sign": "as of electrons", "Hall_density_1e22_per_cm3": 0.872, "Hall_density_per_atom": 0.248, "Hall_mobility_for_each_nm_of_path_cm2_V_s": 3.02}, "r²SCAN with spin–orbit coupling": {"sign": "as of electrons", "Hall_density_1e22_per_cm3": 0.733, "Hall_density_per_atom": 0.208, "Hall_mobility_for_each_nm_of_path_cm2_V_s": 3.58}}, "by_band_in_r²SCAN_for_equal_paths": {"about": "The bands near the Fermi level, upwards in energy, but for those with next to no part. Two that a screw axis sticks together on a face of the zone count as one.", "bands": [{"percent_of_the_conductivity": 36.6, "part_of_the_mean_Hall_coefficient_1e-10_m3_C": 3.95}, {"percent_of_the_conductivity": 63.4, "part_of_the_mean_Hall_coefficient_1e-10_m3_C": -11.4}]}, "magnetoresistance": {"about": "The rise of the resistivity in a field, in % and to no finer than 0.001, for equal paths. It depends only on the field times the path. A mean is over fields and currents along x, y and z. These values have no lab check.", "transverse_mean": {"r²SCAN": {"100 T nm": 1.3, "1000 T nm": 42.0}, "PBEsol": {"100 T nm": 1.2, "1000 T nm": 42.0}, "LAK": {"100 T nm": 1.3, "1000 T nm": 44.0}, "HSE06": {"100 T nm": 1.2, "1000 T nm": 42.0}, "r²SCAN with spin–orbit coupling": {"100 T nm": 1.2, "1000 T nm": 43.0}}, "longitudinal_mean": {"r²SCAN": {"100 T nm": 0.79, "1000 T nm": 12.0}, "PBEsol": {"100 T nm": 0.77, "1000 T nm": 12.0}, "LAK": {"100 T nm": 0.83, "1000 T nm": 13.0}, "HSE06": {"100 T nm": 0.79, "1000 T nm": 12.0}, "r²SCAN with spin–orbit coupling": {"100 T nm": 0.56, "1000 T nm": 10.0}}, "in_r²SCAN_at_100_T_nm": {"field along x": {"current along x": 0.64, "current along y": 1.2, "current along z": 1.6}, "field along y": {"current along x": 1.2, "current along y": 0.61, "current along z": 1.6}, "field along z": {"current along x": 1.1, "current along y": 1.1, "current along z": 1.1}}}, "Fermi_surface": {"r²SCAN": {"rho_lambda_1e-16_ohm_m2": {"along a": 20.7, "along c": 38.1, "mean": 24.4}, "mean_speed_1e5_m_s": 8.66, "ballistic_conductance_1e15_S_m2": {"(0001)": 0.201, "(10-10)": 0.33, "(11-20)": 0.33, "(10-11)": 0.299}}, "PBEsol": {"rho_lambda_1e-16_ohm_m2": {"along a": 19.9, "along c": 36.7, "mean": 23.5}, "mean_speed_1e5_m_s": 8.32, "ballistic_conductance_1e15_S_m2": {"(0001)": 0.207, "(10-10)": 0.343, "(11-20)": 0.343, "(10-11)": 0.311}}, "LAK": {"rho_lambda_1e-16_ohm_m2": {"along a": 21.9, "along c": 39.6, "mean": 25.8}, "mean_speed_1e5_m_s": 8.66, "ballistic_conductance_1e15_S_m2": {"(0001)": 0.196, "(10-10)": 0.313, "(11-20)": 0.313, "(10-11)": 0.283}}, "HSE06": {"rho_lambda_1e-16_ohm_m2": {"along a": 20.1, "along c": 36.6, "mean": 23.7}, "mean_speed_1e5_m_s": 9.62, "ballistic_conductance_1e15_S_m2": {"(0001)": 0.209, "(10-10)": 0.34, "(11-20)": 0.34, "(10-11)": 0.309}}, "r²SCAN with spin–orbit coupling": {"rho_lambda_1e-16_ohm_m2": {"along a": 20.1, "along c": 37.3, "mean": 23.8}, "mean_speed_1e5_m_s": 8.18, "ballistic_conductance_1e15_S_m2": {"(0001)": 0.203, "(10-10)": 0.339, "(11-20)": 0.339, "(10-11)": 0.307}}}, "at_0_K": {"Hall_coefficient_1e-10_m3_C": {"r²SCAN": {"equal_mean_free_paths": {"field along a": -8.85, "field along c": -4.56, "mean": -7.42}, "equal_relaxation_times": {"field along a": -5.08, "field along c": -1.64, "mean": -3.93}}}, "largest_change_of_a_component_with_finer_meshes_and_sheets_in_r²SCAN": {"equal_mean_free_paths": {"1e-10_m3_C": 0.007, "percent_of_the_largest_component": 0.1}, "equal_relaxation_times": {"1e-10_m3_C": 0.003, "percent_of_the_largest_component": 0.1}}}, "copper_calculated_likewise": {"Hall_coefficient_at_295_K_1e-10_m3_C": {"with_the_phonons'_scattering": {"r²SCAN": -0.399, "PBEsol": -0.389, "RPBE": -0.477}, "equal_mean_free_paths": {"r²SCAN": -0.357, "PBEsol": -0.358, "LAK": -0.35, "HSE06": -0.375}, "equal_relaxation_times": {"r²SCAN": -0.452, "PBEsol": -0.453, "LAK": -0.444, "HSE06": -0.472}}, "transverse_magnetoresistance_at_100_T_nm_percent": {"r²SCAN": 0.027, "PBEsol": 0.027, "LAK": 0.027, "HSE06": 0.028}}, "structure_in_r²SCAN": {"conventional_cell": {"lengths_A": [4.8412, 4.8412, 4.1941], "angles_deg": [90.0, 90.0, 120.0]}, "primitive_vectors_A": [[4.8412, 0.0, 0.0], [-2.4206, 4.1926, 0.0], [0.0, 0.0, 4.1941]], "fractional_sites": [["Ba", 0.0, 0.0, 0.0], ["Au", 0.3333, 0.6667, 0.5], ["Au", 0.6667, 0.3333, 0.5]]}, "run_times": ["r²SCAN relaxation of the crystal, with a search for lower electronic states, in our DFT code (3 atoms): 48 s on 32 vCPUs (AMD EPYC).", "r²SCAN Fermi sheets at 295 K, with their orbits in a magnetic field, in our DFT code (3 atoms): 261 s on 16 vCPUs (Intel Xeon).", "r²SCAN Fermi sheets at 0 K, with their orbits in a magnetic field, in our DFT code, 2 runs (3 atoms): 25 to 55 s each on 16 vCPUs (Intel Xeon).", "PBEsol Fermi sheets at 295 K, with their orbits in a magnetic field, in our DFT code (3 atoms): 81 s on 16 vCPUs (AMD EPYC).", "LAK Fermi sheets at 295 K, with their orbits in a magnetic field, in our DFT code (3 atoms): 93 s on 16 vCPUs (AMD EPYC).", "HSE06 Fermi sheets at 295 K, with their orbits in a magnetic field, in our DFT code (3 atoms): 87 s on 16 vCPUs (Intel Xeon).", "r²SCAN with spin–orbit coupling Fermi sheets at 295 K, with their orbits in a magnetic field, in our DFT code (3 atoms): 48 s on 16 vCPUs (Intel Xeon).", "r²SCAN phonons and their Hall coefficient, in our DFT code (3 atoms): 402 s on 32 vCPUs (AMD EPYC).", "PBEsol relaxation of the crystal, with a search for lower electronic states, in our DFT code (3 atoms): 275 s on 32 vCPUs (Intel Xeon).", "PBEsol phonons and their Hall coefficient, in our DFT code (3 atoms): 301 s on 32 vCPUs (AMD EPYC 9755).", "RPBE relaxation of the crystal, with a search for lower electronic states, in our DFT code (3 atoms): 103 s on 32 vCPUs (AMD EPYC).", "RPBE phonons and their Hall coefficient, in our DFT code (3 atoms): 291 s on 32 vCPUs (Intel Xeon)."]}